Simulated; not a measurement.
{"material": "amorphous HfO₂", "defect": "Ir in place of Hf", "method": "These results are calculated by density functional theory, in the hybrid HSE06 unless a key names another functional. The film is modelled by 6 periodic cells, with no surface, which were chosen from 12 for a low energy and a wide gap. First the learned potential PET-MAD-S 1.6 quenched them from the melt at about 70 K/ps, with springs to keep hot anions from pairing. r²SCAN then aged each by keeping whichever of over 100 local disturbances lowered it, and r²SCAN+rVV10 relaxed it to zero stress. Plain r²SCAN then relaxed its atoms once more. Each site is a random Hf atom of a cell. The film only relaxes about the defect, and isn't melted or annealed with it, so an impurity that was there during growth may be bonded otherwise. Our plane-wave PAW DFT code relaxed each charge at fixed volume and spin, first in r²SCAN (500 eV) from distorted starts and from the neighbouring charges' structures, and then in HSE06 (450 eV) from the best of those, at Γ. Spin–orbit coupling and zero-point motion are left out. Charged cells have Kumagai and Oba's correction, and vertical levels that of Gake et al., both in our own code, with the film's dielectric constants from perturbation theory in r²SCAN, at Γ in one to three of its cells.", "known_error": "In our tests, mostly on vacancies, H and main-group guests in oxides and nitrides, a site's thermodynamic level in HSE06 moved by 0.05 eV in VASP at the same structures (root mean square), by 0.2 in a cell four times as large, and by 0.2 with 60% more starts, which moved a mean of six sites by 0.1. Most hardly moved, and a few by 1 eV or more. Those starts moved HSE06's vertical levels by 0.4 eV, and formation energies in both HSE06 and r²SCAN by 0.2, apart from two sites in Si₃N₄. Where we compared them, HSE06's gaps of such cells lay from about 1.5 eV under measured ones (SiO₂ and AlN) to about 1 over (Nb₂O₅), so whether a level near an edge is in a real film's gap isn't settled.", "check_against_measurements": "In HSE06, eleven vertical levels in amorphous oxides were 0.9 eV from measured absorption, photoemission and detrapping energies (root mean square), which misses our bar of 0.6, though an absorption also has the attraction that these leave out. The error in a change was 1.2 eV, against 2.1 for predicting none. HSE06's thermodynamic levels in two silicate glasses failed against redox potentials in melts: under 80% of pairs were in order, and changes were worse than predicting none. A melt compensates each charge and these cells don't, and the errors follow the defect's charge, by about 1 eV for each unit.", "definitions": "A level is the Fermi level at which two relaxed charges are equal in energy, whatever barrier lies between them. A vertical level keeps the atoms of its first charge, and has no attraction between electron and hole. Each method's edges are its own highest filled and lowest empty levels of the same cell with nothing added. They can be tail states, and they and the film's own traps can lie on the miscoordinated atoms that a fast quench leaves. U is the level at which a charge gains an electron less that at which it loses one. It is given only at sites where every carrier is on or beside the defect, and the spin on the Ir changes in both steps with no bond between anions made or broken, so its mean needn't be the difference of the mean levels. A carrier counts as spread if under about half of it lies in a sphere of 15 atoms' volume. So small a cell can't hold a shallow, hydrogen-like state. A state with no unpaired electron is spin-restricted. Each method has its own state of each charge, which is the lowest that it found, except that one with a spread carrier has to be 0.7 eV lower to count, and one with a carrier trapped elsewhere 0.5 eV. Charges that weren't tried can be lower, as the film itself can trap further carriers. A bond is any contact within 0.45 Å of the covalent radii's sum that no third atom bridges at over 80°. Formation energies have the Fermi level at the method's own valence edge, and exchange atoms with fcc Ir and hcp Hf. They leave out what the glass itself gained, where undoing the defect shows a gain. If the Ir held all the change, its formal valence would be the charge plus 4. An atom's spin or share is that in its Voronoi cell.", "charges_tried": ["+1", "0", "−1", "−2", "−3"], "site": "6 of 6", "place_angstrom": [8.94, 9.8, 5.06], "bonds_of_the_Hf_that_was_there_in_r2scan": "O at 2.00, O at 2.04, O at 2.05, O at 2.07, O at 2.08, O at 2.15 Å", "the_host_cells_atoms_by_number_of_bonds_in_r2scan": {"Hf": {"5": 1, "6": 12, "7": 19, "8": 4}, "O": {"2": 3, "3": 42, "4": 25, "5": 2}}, "structure_before_relaxing_made_from_the_r2scan_host": {"lattice_angstrom": [[11.318, 0.218, -0.187], [0.216, 10.967, -0.018], [-0.187, -0.018, 10.689]], "positions_angstrom": {"Hf1": [10.1, 7.27, 6.88], "Hf2": [10.08, 7.34, -0.16], "Hf3": [4.22, 4.71, 1.27], "Hf4": [3.18, 8.56, 7.41], "Hf5": [4.3, 5.72, 5.97], "Hf6": [0.74, 1.91, 9.26], "Hf7": [3.31, 7.65, 10.53], "Hf8": [9.92, 6.94, 3.65], "Hf9": [4.31, 1.42, 3.61], "Hf10": [8.03, 4.73, 6.18], "Hf11": [7.99, 10.23, 10.1], "Hf12": [1.18, 5.61, 9.34], "Hf13": [7.8, 1.91, 4.42], "Hf14": [5.63, 3.45, 8.88], "Hf15": [10.22, 3.78, 3.94], "Hf16": [-0.33, 9.79, 8.67], "Hf17": [8.78, 4.35, 9.51], "Hf18": [6.71, 10.39, 2.45], "Hf19": [6.57, 7.14, 8.35], "Hf20": [2.04, 3.28, 3.38], "Hf21": [1.45, 6.5, 2.17], "Hf22": [1.15, 5.49, 5.66], "Hf23": [7.9, 4.55, 2.11], "Hf24": [3.75, 8.6, 3.21], "Hf25": [6.62, 7.55, 4.53], "Hf26": [10.22, 2.08, 1.03], "Hf27": [1.9, 0.21, 1.03], "Hf28": [3.78, 1.9, 6.77], "Hf29": [4.54, -0.04, 9.56], "Hf30": [0.54, 1.5, 5.99], "Hf31": [6.94, 7.34, 1.05], "Hf32": [6.18, 10.42, 6.59], "Hf33": [1.08, 9.06, 5.13], "Hf34": [10.05, 9.96, 1.89], "Hf35": [8.76, 1.84, 7.6], "O36": [9.69, 5.17, 2.56], "O37": [3.11, 9.21, 5.15], "O38": [9.78, 5.43, 5.28], "O39": [1.72, 8.12, 3.36], "O40": [7.88, 0.41, 6.14], "O41": [3.01, 9.28, 1.21], "O42": [3.91, 9.16, 9.28], "O43": [-0.02, 0.03, 1.91], "O44": [1.46, 3.71, 9.03], "O45": [4.67, 6.93, 7.61], "O46": [5.22, 1.12, 5.49], "O47": [6.82, 5.11, 8.75], "O48": [8.09, 9.11, 1.48], "O49": [5.84, 8.35, 2.53], "O50": [0.67, 3.43, 5.29], "O51": [7.43, 2.56, 8.99], "O52": [6.85, 9.63, 4.55], "O53": [2.89, 4.73, 4.82], "O54": [10.83, 1.2, 7.48], "O55": [6.56, 8.44, 6.69], "O56": [8.64, 3.49, 0.59], "O57": [6.64, 10.46, 8.54], "O58": [4.18, 3.32, 2.84], "O59": [8.41, 6.46, 7.53], "O60": [6.31, 1.42, 3.07], "O61": [10.65, 7.96, 8.67], "O62": [4.65, 7.15, 4.48], "O63": [10.56, 7.67, 1.81], "O64": [8.84, 0.55, 0.82], "O65": [4.28, 10.51, 7.26], "O66": [7.81, 4.04, 4.18], "O67": [8.43, 6.07, 0.42], "O68": [6.09, 5.48, 1.71], "O69": [6.28, 10.68, 0.41], "O70": [13.85, 1.58, 2.38], "O71": [8.97, 2.56, 2.78], "O72": [8.68, 7.77, 5.19], "O73": [9.27, 3.87, 7.57], "O74": [4.69, 10.48, 3.01], "O75": [0.48, 5.53, 3.71], "O76": [0.31, 5.68, 7.47], "O77": [3.1, 5.57, 10.33], "O78": [8.67, 10.98, 3.39], "O79": [-0.68, 5.29, -0.74], "O80": [1.95, 1.55, 7.47], "O81": [4.43, 3.86, 7.11], "O82": [10.03, 2.55, 9.59], "O83": [2.17, 4.61, 1.87], "O84": [4.95, 3.51, 10.67], "O85": [4.87, 1.65, 8.45], "O86": [10.4, 9.15, 3.78], "O87": [9.76, 2.22, 5.3], "O88": [2.78, 1.97, 4.98], "O89": [3.51, 6.84, 1.9], "O90": [2.57, 6.8, 6.28], "O91": [0.65, 10.94, 4.84], "O92": [10.21, 9.42, -0.15], "O93": [1.0, 6.91, 0.3], "O94": [5.38, 7.29, 10.3], "O95": [8.98, 0.03, 8.69], "O96": [7.32, 2.83, 6.29], "O97": [11.37, 7.46, 5.24], "O98": [12.01, 2.19, 11.05], "O99": [2.2, 7.41, 8.86], "O100": [10.13, 9.39, 6.61], "O101": [0.15, 2.76, 2.81], "O102": [7.8, 8.15, 9.74], "O103": [3.03, 0.9, 10.38], "O104": [7.86, 6.76, 3.06], "O105": [1.33, 9.34, 7.2], "O106": [0.72, -0.22, 9.83], "O107": [6.39, 5.84, 5.77], "Ir108": [8.94, 9.8, 5.06]}}, "gap_in_hse06_ev": 5.61, "gap_in_r2scan_ev": 4.49, "levels": [{"charges": "+1/0", "above_valence_edge_in_hse06_ev": 1.67, "below_conduction_edge_in_hse06_ev": 3.94, "above_valence_edge_in_r2scan_ev": 1.08}, {"charges": "0/−1", "above_valence_edge_in_hse06_ev": 2.17, "below_conduction_edge_in_hse06_ev": 3.44, "above_valence_edge_in_r2scan_ev": 1.54}, {"charges": "−1/−2", "above_valence_edge_in_hse06_ev": 2.98, "below_conduction_edge_in_hse06_ev": 2.63, "above_valence_edge_in_r2scan_ev": 2.23}, {"charges": "−2/−3", "above_valence_edge_in_hse06_ev": 3.61, "below_conduction_edge_in_hse06_ev": 2.0, "above_valence_edge_in_r2scan_ev": 2.78}], "vertical_levels": [{"from_charge": "+1", "to_charge": "0", "above_valence_edge_in_hse06_ev": 2.57, "below_conduction_edge_in_hse06_ev": 3.04}, {"from_charge": "0", "to_charge": "+1", "above_valence_edge_in_hse06_ev": 0.77, "below_conduction_edge_in_hse06_ev": 4.84}, {"from_charge": "0", "to_charge": "−1", "above_valence_edge_in_hse06_ev": 3.72, "below_conduction_edge_in_hse06_ev": 1.89}, {"from_charge": "−1", "to_charge": "0", "above_valence_edge_in_hse06_ev": 1.26, "below_conduction_edge_in_hse06_ev": 4.35}, {"from_charge": "−1", "to_charge": "−2", "above_valence_edge_in_hse06_ev": 4.46, "below_conduction_edge_in_hse06_ev": 1.15}, {"from_charge": "−2", "to_charge": "−1", "above_valence_edge_in_hse06_ev": 1.99, "below_conduction_edge_in_hse06_ev": 3.62}, {"from_charge": "−2", "to_charge": "−3", "above_valence_edge_in_hse06_ev": 4.94, "below_conduction_edge_in_hse06_ev": 0.67}, {"from_charge": "−3", "to_charge": "−2", "above_valence_edge_in_hse06_ev": 2.62, "below_conduction_edge_in_hse06_ev": 2.99}], "u_by_charge_in_hse06_ev": {"0": 0.5, "−1": 0.81, "−2": 0.63}, "states_in_hse06": [{"charge": "+1", "unpaired_electrons": 0, "carriers": "on or beside the defect", "lowest_of_the_charges_tried_at_fermi_levels": "below 1.67 eV", "formation_energy_in_r2scan_ev": 8.79, "correction_included_in_hse06_ev": 0.0, "bonds_of_the_added_Ir": "O at 1.88, O at 1.93, O at 1.96, O at 1.98, O at 2.00, O at 2.04 Å", "other_minima": [{"uncorrected_energy_over_this_in_hse06_ev": 0.31, "unpaired_electrons": 2}], "unpaired_electrons_tried_in_either_method": [0, 2, 4], "starts": {"HSE06": 2, "r²SCAN": 10}, "largest_force_ev_per_angstrom": 0.045, "relaxed_positions_of_atoms_that_moved_over_0.15_angstrom": {"O52": [7.01, 9.69, 4.5], "O72": [8.71, 7.92, 5.23], "O86": [10.25, 9.09, 3.77]}}, {"charge": "0", "unpaired_electrons": 1, "carriers": "on or beside the defect", "lowest_of_the_charges_tried_at_fermi_levels": "above 1.67 eV and below 2.17 eV", "formation_energy_in_r2scan_ev": 9.87, "bonds_of_the_added_Ir": "O at 1.95, O at 1.98, O at 2.01, O at 2.02, O at 2.04, O at 2.10 Å", "atoms_with_most_spin": [{"atom": "Ir108", "spin": 0.65}], "other_minima": [{"uncorrected_energy_over_this_in_hse06_ev": 0.43, "unpaired_electrons": 3}], "unpaired_electrons_tried_in_either_method": [1, 3, 5], "starts": {"HSE06": 3, "r²SCAN": 12}, "largest_force_ev_per_angstrom": 0.036, "relaxed_positions_of_atoms_that_moved_over_0.15_angstrom": {"O100": [10.25, 9.44, 6.43]}}, {"charge": "−1", "unpaired_electrons": 0, "carriers": "on or beside the defect", "lowest_of_the_charges_tried_at_fermi_levels": "above 2.17 eV and below 2.98 eV", "formation_energy_in_r2scan_ev": 11.41, "correction_included_in_hse06_ev": 0.17, "bonds_of_the_added_Ir": "O at 1.99, O at 2.00, O at 2.00, O at 2.02, O at 2.06 Å", "other_minima": [{"uncorrected_energy_over_this_in_hse06_ev": 0.08, "unpaired_electrons": 2}], "unpaired_electrons_tried_in_either_method": [0, 2, 4], "starts": {"HSE06": 2, "r²SCAN": 15}, "largest_force_ev_per_angstrom": 0.031, "relaxed_positions_of_atoms_that_moved_over_0.15_angstrom": {"O52": [6.44, 9.67, 4.51], "O72": [8.76, 8.05, 5.16], "O74": [4.6, 10.53, 2.85], "O91": [0.79, 11.0, 4.81], "O100": [10.01, 9.31, 6.84], "Ir108": [9.3, 9.97, 5.11]}}, {"charge": "−2", "unpaired_electrons": 1, "carriers": "on or beside the defect", "lowest_of_the_charges_tried_at_fermi_levels": "above 2.98 eV and below 3.61 eV", "formation_energy_in_r2scan_ev": 13.64, "correction_included_in_hse06_ev": 0.49, "bonds_of_the_added_Ir": "O at 2.01, O at 2.02, O at 2.04, O at 2.07, O at 2.47 Å", "atoms_with_most_spin": [{"atom": "Ir108", "spin": 0.8}], "other_minima": [{"uncorrected_energy_over_this_in_hse06_ev": 0.06, "unpaired_electrons": 1}], "unpaired_electrons_tried_in_either_method": [1, 3], "starts": {"HSE06": 2, "r²SCAN": 12}, "largest_force_ev_per_angstrom": 0.004, "relaxed_positions_of_atoms_that_moved_over_0.15_angstrom": {"Hf25": [6.72, 7.63, 4.63], "Hf32": [6.29, 10.38, 6.49], "O52": [6.49, 9.64, 4.52], "O91": [0.91, 11.04, 4.76], "O100": [10.0, 9.32, 6.83], "Ir108": [9.35, 10.12, 5.11]}}, {"charge": "−3", "unpaired_electrons": 0, "carriers": "on or beside the defect", "lowest_of_the_charges_tried_at_fermi_levels": "above 3.61 eV", "formation_energy_in_r2scan_ev": 16.42, "correction_included_in_hse06_ev": 1.01, "bonds_of_the_added_Ir": "O at 2.01, O at 2.02, O at 2.04, O at 2.07 Å", "unpaired_electrons_tried_in_either_method": [0, 2, 4], "starts": {"HSE06": 1, "r²SCAN": 12}, "largest_force_ev_per_angstrom": 0.046, "relaxed_positions_of_atoms_that_moved_over_0.15_angstrom": {"Hf13": [8.0, 1.68, 4.44], "Hf23": [7.86, 4.72, 2.16], "Hf25": [6.74, 7.59, 4.67], "Hf30": [0.37, 1.44, 6.01], "Hf32": [6.3, 10.36, 6.48], "O38": [9.94, 5.36, 5.28], "O47": [6.79, 5.12, 8.91], "O49": [5.77, 8.39, 2.35], "O52": [6.49, 9.58, 4.52], "O56": [8.64, 3.49, 0.79], "O66": [7.95, 3.94, 4.07], "O71": [9.33, 2.19, 2.97], "O72": [8.71, 7.54, 5.23], "O78": [8.56, 10.77, 3.34], "O87": [9.75, 2.46, 5.51], "O88": [3.05, 2.16, 4.91], "O91": [1.13, 11.1, 4.72], "O100": [9.97, 9.34, 6.82], "O101": [0.23, 2.92, 2.68], "Ir108": [9.4, 10.26, 5.12]}}]}